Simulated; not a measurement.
{"formula": "Ta3Pt", "space_group": "Pm-3n", "property": "Bader charges", "method": {"name": "r²SCAN, with Bader's analysis of the density", "program": "our DFT code", "known_error": "In our tests on over 100 crystals, our DFT code's and VASP's mean charges of an element differed by 0.01 e in the median, and by about 0.3 e at most, in perchlorates, where our DFT code's match a calculation with all the electrons."}, "notes": ["A Bader charge is not an oxidation state: in a salt it's usually smaller, and in an alloy it also counts how the atoms share the space.", "Our own script averages the atoms' charges, and gives any maximum of the density on a bond between two like atoms of a non-metal or metalloid to those atoms.", "Electrons between the atoms, as in an electride, count as an atom's unless the density has a maximum there.", "The values leave out spin–orbit coupling."], "values": {"mean_charges_e": {"Ta": 0.72, "Pt": -2.17}, "mean_basin_volumes_Å3": {"Ta": 15.4, "Pt": 22.7}}, "structure": {"cell": {"a": 5.164}, "sites": [["Ta", "6c", 0.25, 0, 0.5], ["Pt", "2a", 0, 0, 0]], "relaxed_in": "r²SCAN", "starting_structure": "a calculated one from the Alexandria database"}, "ground_state": {"method": "r²SCAN", "program": "our DFT code", "energy_above_hull_meV_per_atom": 0, "magnetic_order": "none"}, "run_times": {"this_property": ["Our DFT code, r²SCAN single point with Bader charges (8 atoms, 686 k-points): 21 s on 4 vCPUs (AMD EPYC)."]}}